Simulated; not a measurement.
{"material": "ScCo on AlN(000-1)", "family": "contacts to nitride semiconductors", "design": {"semiconductor": "AlN", "face": "(000-1)", "contact": "ScCo"}, "name": "ScCo on AlN(000-1)", "semiconductor": "AlN", "semiconductor_face": "(000-1)", "contact": "ScCo", "contact_structure": "relaxed from COD 1523971", "contact_space_group": "Pm-3m", "spin": "none, so any magnetic order is left out", "terminating_element": null, "segregated_element": null, "method": "Periodic cells of alternating semiconductor and contact, each with two interfaces and its own orientation of the contact, which takes the strain. The learned potential PET-MAD chose each cell's endings and arrangement. Our DFT code then relaxed all but the semiconductor's middle in r²SCAN (PAW, 480 eV). A barrier joins r²SCAN's Fermi level to the bulk's HSE06 band edges through the electrostatic potential in that middle, with spin–orbit coupling in the valence edge. It is the named face's, and the interface energy is the mean of that face's and the opposite one's. The interface energy is against the bulk semiconductor and the strained contact, whose strain energy is the learned potential's, at the chemical potentials given, which are in the middle of any range that is left free, and against the pure element for any added atoms. That with no reservoir has each cell at the potentials that favour it least, of those that the two crystals allow. A relaxation has settled once its forces are under 0.12 eV/Å and the next step promises under 0.03 eV, or once they are under 0.35 eV/Å and two steps have gained under 0.03 eV.", "check_against_measurements": {"summary": "This method failed its comparison with measurements on such contacts. Against published electron barriers of 13 contacts on GaN and AlN, it was 1.16 eV off (root mean square), though studies of n-type and p-type layers differ by more than that among themselves. Within one study, the difference between two contacts was 1.00 eV off, which is worse than the 0.42 eV of predicting none. AlGaN₂, BN, most compounds and interface energies are unchecked. That comparison came before the search was made to favour stoichiometric faces, and a rerun of most of its cases was still worse than predicting none. The calculated gaps of GaN and AlN are 3.15 and 5.61 eV, against a measured 3.43 (Liu et al., MRS Proceedings) and 6.02 (Physical Review B 82, 075208, 2010). So these values are this method's, and aren't known to be a real contact's.", "properties": {}}, "notes": ["on this polar face the barrier is rough, as the potential's slope in the semiconductor's middle is followed in a straight line to the face", "every interface is clean and at 0 K; the search lets the outer 3 to 4 Å of each crystal mix, which for a reactive metal can take up most or all of the contact, as that may be only 11 Å thick", "the search is short and can miss the lowest arrangement, and the barriers have no image lowering or band bending", "the k-mesh is shifted to leave out the zone's centre, so states at a band's very edge aren't sampled; a negative barrier means that the Fermi level lies in the band, and its size is rough", "VASP supplied the band edges' small steps from the k-mesh to the true extrema, and the spin–orbit shift", "in choosing the cells, any more or less N than a stoichiometric face has was priced at whichever end of the semiconductor's range of chemical potentials favours it least", "the search could add or remove outer atoms, so the element that meets the contact needn't be the one that usually ends this face"], "electron_barrier_eV": 1.17, "hole_barrier_eV": 4.43, "hse06_band_gap_eV": 5.61, "interface_energy_J_per_m2": 1.91, "interface_energy_with_no_reservoir_J_per_m2": 2.18, "values_are": "means over the cells", "cells_without_a_result": 0, "barrier_standard_error_eV": 0.31, "barrier_standard_error_is": "from these cells' scatter", "chemical_potentials_against_the_elements_eV": {"Al": -1.63, "N": -1.63, "Sc": -0.32, "Co": -0.32}, "cells": [{"contact_face": "(111)", "contact_strains_percent": [5.0, 5.0], "area_angstrom2": 75.2, "formula": "Al81Co25N81Sc29", "electron_barrier_eV": 0.86, "hole_barrier_eV": 4.74, "interface_energy_J_per_m2": 2.11, "rough_electron_barrier_at_the_opposite_face_eV": 2.52, "k_mesh": [4, 4, 1], "largest_force_eV_per_angstrom": 0.062, "relaxation_settled": true, "thickest_mixed_layer_angstrom": 0.0, "contact_atoms": 54, "contact_atoms_over_3.6_angstrom_from_the_semiconductors": 33, "structure_from_the_learned_potential": {"lattice_angstrom": [[9.318, 0.0, 0.0], [4.659, 8.069, 0.0], [1.848, -1.064, 34.11]], "species": ["Sc", "Sc", "Sc", "Sc", "Co", "Co", "Co", "Co", "Sc", "Sc", "Sc", "Sc", "Co", "Al", "Al", "Al", "Al", "Al", "Al", "Al", "Al", "Al", "N", "N", "N", "N", "N", "N", "N", "N", "N", "Al", "Al", "Al", "Al", "Al", "Al", "Al", "Al", "Al", "N", "N", "N", "N", "N", "N", "N", "N", "N", "Al", "Al", "Al", "Al", "Al", "Al", "Al", "Al", "Al", "N", "N", "N", "N", "N", "N", "N", "N", "N", "Al", "Al", "Al", "Al", "Al", "Al", "Al", "Al", "Al", "N", "N", "N", "N", "N", "N", "N", "N", "N", "Al", "Al", "Al", "Al", "Al", "Al", "Al", "Al", "Al", "N", "N", "N", "N", "N", "N", "N", "N", "N", "Al", "Al", "Al", "Al", "Al", "Al", "Al", "Al", "Al", "N", "N", "N", "N", "N", "N", "N", "N", "N", "Al", "Al", "Al", "Al", "Al", "Al", "Al", "Al", "Al", "N", "N", "N", "N", "N", "N", "N", "N", "N", "Al", "Al", "Al", "Al", "Al", "Al", "Al", "Al", "Al", "N", "N", "N", "N", "N", "N", "N", "N", "N", "Al", "Al", "Al", "Al", "Al", "Al", "Al", "Al", "Al", "N", "N", "N", "N", "N", "N", "N", "N", "N", "Sc", "Sc", "Sc", "Sc", "Sc", "Sc", "Sc", "Sc", "Sc", "Co", "Co", "Co", "Co", "Co", "Co", "Co", "Co", "Sc", "Sc", "Sc", "Sc", "Co", "Co", "Co", "Co", "Sc", "Sc", "Sc", "Sc", "Co", "Co", "Co", "Co", "Sc", "Sc", "Sc", "Sc", "Co", "Co", "Co", "Co"], "cartesian_positions_angstrom": [[3.098, 1.79, -14.1], [7.767, 1.76, -13.967], [5.455, 5.811, -14.052], [10.119, 5.833, -13.96], [5.488, 0.412, -13.039], [0.739, 0.414, -13.054], [3.111, 4.524, -13.056], [7.767, 4.478, -12.932], [12.473, 7.14, -12.471], [10.084, 3.132, -12.494], [5.439, 3.15, -12.51], [7.746, 7.158, -12.512], [3.107, 1.79, -11.882], [9.303, 5.372, -10.444], [6.224, 5.373, -10.438], [7.763, 2.707, -10.438], [0.128, 0.08, -10.366], [6.1, 0.066, -10.374], [3.102, 5.234, -10.357], [3.114, 0.139, -9.964], [4.54, 2.614, -9.966], [1.678, 2.619, -9.949], [4.647, 6.284, -9.821], [10.878, 6.277, -9.814], [7.769, 0.89, -9.816], [7.764, 6.329, -9.795], [6.164, 3.562, -9.794], [9.367, 3.558, -9.796], [1.519, 0.872, -9.423], [4.709, 0.869, -9.426], [3.111, 3.63, -9.42], [4.643, 6.286, -7.837], [10.884, 6.284, -7.836], [7.765, 0.88, -7.836], [7.764, 6.272, -7.79], [9.313, 3.59, -7.789], [6.215, 3.589, -7.789], [1.524, 0.877, -7.571], [4.694, 0.877, -7.574], [3.109, 3.623, -7.569], [6.205, 5.384, -7.248], [9.322, 5.382, -7.246], [7.765, 2.684, -7.247], [10.916, 8.043, -7.162], [12.424, 5.43, -7.164], [13.934, 8.045, -7.164], [7.768, 8.038, -7.133], [10.845, 2.705, -7.135], [4.687, 2.703, -7.132], [-0.024, -0.014, -5.259], [10.853, 2.7, -5.229], [12.425, 5.409, -5.259], [7.767, 8.048, -5.228], [4.678, 2.699, -5.228], [6.209, 5.381, -5.293], [10.897, 8.055, -5.258], [7.766, 2.686, -5.292], [9.321, 5.382, -5.292], [7.765, 0.905, -4.682], [9.304, 3.594, -4.695], [10.863, 6.271, -4.682], [1.545, 0.891, -4.699], [3.106, 3.595, -4.699], [4.667, 6.272, -4.682], [4.668, 0.891, -4.697], [6.227, 3.594, -4.694], [7.764, 6.259, -4.694], [7.765, 0.897, -2.781], [9.318, 3.586, -2.781], [10.871, 6.276, -2.781], [1.553, 0.897, -2.781], [3.106, 3.586, -2.781], [4.659, 6.276, -2.781], [4.659, 0.897, -2.781], [6.212, 3.586, -2.781], [7.765, 6.276, -2.781], [0.0, 0.0, -2.193], [10.871, 2.69, -2.193], [12.424, 5.38, -2.193], [7.765, 8.069, -2.193], [4.659, 2.69, -2.193], [6.212, 5.38, -2.193], [10.871, 8.069, -2.193], [7.765, 2.69, -2.193], [9.318, 5.38, -2.193], [0.0, 0.0, -0.294], [10.871, 2.69, -0.294], [12.424, 5.38, -0.294], [7.765, 8.069, -0.294], [4.659, 2.69, -0.294], [6.212, 5.38, -0.294], [10.871, 8.069, -0.294], [7.765, 2.69, -0.294], [9.318, 5.38, -0.294], [7.765, 0.897, 0.294], [9.318, 3.586, 0.294], [10.871, 6.276, 0.294], [1.553, 0.897, 0.294], [3.106, 3.586, 0.294], [4.659, 6.276, 0.294], [4.659, 0.897, 0.294], [6.212, 3.586, 0.294], [7.765, 6.276, 0.294], [7.765, 0.897, 2.193], [9.318, 3.586, 2.193], [10.871, 6.276, 2.193], [1.553, 0.897, 2.193], [3.106, 3.586, 2.193], [4.659, 6.276, 2.193], [4.659, 0.897, 2.193], [6.212, 3.586, 2.193], [7.765, 6.276, 2.193], [0.0, 0.0, 2.781], [10.871, 2.69, 2.781], [12.424, 5.38, 2.781], [7.765, 8.069, 2.781], [4.659, 2.69, 2.781], [6.212, 5.38, 2.781], [10.871, 8.069, 2.781], [7.765, 2.69, 2.781], [9.318, 5.38, 2.781], [0.0, -0.0, 4.661], [10.872, 2.69, 4.66], [12.425, 5.38, 4.661], [7.766, 8.069, 4.661], [4.661, 2.69, 4.661], [6.214, 5.379, 4.659], [10.87, 8.07, 4.662], [7.764, 2.689, 4.66], [9.318, 5.381, 4.66], [7.763, 0.896, 5.294], [9.315, 3.588, 5.287], [10.87, 6.277, 5.294], [1.555, 0.895, 5.288], [3.108, 3.585, 5.288], [4.662, 6.274, 5.29], [4.657, 0.897, 5.297], [6.212, 3.587, 5.296], [7.764, 6.275, 5.296], [9.31, 3.59, 7.148], [3.111, 3.587, 7.15], [10.87, 6.281, 7.16], [1.554, 0.892, 7.151], [4.665, 6.273, 7.154], [7.76, 0.895, 7.16], [7.762, 6.274, 7.162], [4.655, 0.898, 7.164], [6.212, 3.59, 7.161], [10.866, 2.692, 7.774], [4.66, 8.066, 7.788], [12.427, 5.379, 7.787], [7.764, 2.69, 7.804], [9.317, 5.379, 7.805], [7.764, 8.063, 7.814], [4.663, 2.693, 7.814], [6.203, 0.005, 7.812], [6.214, 5.378, 7.826], [10.847, 2.706, 9.611], [9.335, 5.405, 9.658], [7.753, 2.666, 9.657], [4.674, 8.061, 9.637], [3.124, 5.374, 9.636], [7.759, 8.033, 9.672], [4.689, 2.716, 9.671], [6.18, 0.02, 9.674], [6.203, 5.388, 9.693], [1.546, 0.91, 10.346], [3.093, 3.589, 10.347], [10.886, 6.278, 10.356], [7.77, 0.884, 10.356], [9.318, 3.587, 10.384], [4.654, 6.281, 10.374], [7.773, 6.262, 10.419], [4.635, 0.911, 10.406], [6.228, 3.588, 10.417], [3.076, 1.808, 11.852], [7.842, 4.436, 11.968], [12.373, 7.199, 11.948], [9.332, 1.752, 12.074], [10.918, 4.494, 12.073], [9.177, 7.142, 12.36], [6.171, 1.921, 12.353], [4.674, 4.554, 12.308], [6.147, 7.127, 12.319], [8.225, 2.783, 13.903], [9.466, 4.91, 13.9], [10.974, 6.608, 13.933], [10.807, 2.723, 13.858], [7.528, 0.616, 13.925], [3.992, 2.75, 13.878], [2.732, 0.545, 13.881], [4.22, 6.51, 14.015], [6.954, 4.94, 14.788], [5.085, 0.658, 15.007], [12.025, 4.69, 15.102], [9.716, 0.678, 15.096], [9.536, 3.452, 15.782], [12.033, 7.393, 15.882], [4.971, 3.393, 15.782], [7.303, 7.434, 15.773], [4.936, 6.107, 16.737], [2.691, 2.027, 16.62], [9.561, 6.043, 16.55], [7.315, 2.14, 16.558], [7.273, 4.762, 17.475], [4.98, 0.707, 17.484], [11.96, 4.746, 17.639], [9.63, 0.711, 17.634], [11.92, 7.456, 18.404], [9.65, 3.393, 18.397], [7.292, 7.428, 18.385], [4.974, 3.411, 18.39], [4.964, 6.094, 19.268], [2.615, 2.069, 19.188], [9.61, 6.055, 19.174], [7.324, 2.089, 19.176]]}, "structure_relaxed_in_r2scan": {"lattice_angstrom": [[9.318, 0.0, 0.0], [4.659, 8.069, 0.0], [1.778, -1.055, 34.048]], "species": ["Sc", "Sc", "Sc", "Sc", "Co", "Co", "Co", "Co", "Sc", "Sc", "Sc", "Sc", "Co", "Al", "Al", "Al", "Al", "Al", "Al", "Al", "Al", "Al", "N", "N", "N", "N", "N", "N", "N", "N", "N", "Al", "Al", "Al", "Al", "Al", "Al", "Al", "Al", "Al", "N", "N", "N", "N", "N", "N", "N", "N", "N", "Al", "Al", "Al", "Al", "Al", "Al", "Al", "Al", "Al", "N", "N", "N", "N", "N", "N", "N", "N", "N", "Al", "Al", "Al", "Al", "Al", "Al", "Al", "Al", "Al", "N", "N", "N", "N", "N", "N", "N", "N", "N", "Al", "Al", "Al", "Al", "Al", "Al", "Al", "Al", "Al", "N", "N", "N", "N", "N", "N", "N", "N", "N", "Al", "Al", "Al", "Al", "Al", "Al", "Al", "Al", "Al", "N", "N", "N", "N", "N", "N", "N", "N", "N", "Al", "Al", "Al", "Al", "Al", "Al", "Al", "Al", "Al", "N", "N", "N", "N", "N", "N", "N", "N", "N", "Al", "Al", "Al", "Al", "Al", "Al", "Al", "Al", "Al", "N", "N", "N", "N", "N", "N", "N", "N", "N", "Al", "Al", "Al", "Al", "Al", "Al", "Al", "Al", "Al", "N", "N", "N", "N", "N", "N", "N", "N", "N", "Sc", "Sc", "Sc", "Sc", "Sc", "Sc", "Sc", "Sc", "Sc", "Co", "Co", "Co", "Co", "Co", "Co", "Co", "Co", "Sc", "Sc", "Sc", "Sc", "Co", "Co", "Co", "Co", "Sc", "Sc", "Sc", "Sc", "Co", "Co", "Co", "Co", "Sc", "Sc", "Sc", "Sc", "Co", "Co", "Co", "Co"], "cartesian_positions_angstrom": [[3.111, 1.786, -14.102], [7.774, 1.748, -13.903], [5.432, 5.838, -13.955], [10.139, 5.858, -13.914], [5.463, 0.431, -12.949], [0.769, 0.43, -12.949], [3.121, 4.5, -12.945], [7.77, 4.484, -12.932], [12.451, 7.155, -12.395], [10.074, 3.163, -12.503], [5.457, 3.151, -12.511], [7.766, 7.142, -12.501], [3.106, 1.801, -11.914], [9.328, 5.389, -10.506], [6.197, 5.386, -10.512], [7.762, 2.677, -10.506], [0.133, 0.079, -10.36], [6.084, 0.074, -10.371], [3.104, 5.224, -10.359], [3.107, 0.168, -10.045], [4.52, 2.608, -10.045], [1.696, 2.607, -10.043], [4.642, 6.286, -9.791], [10.885, 6.282, -9.788], [7.766, 0.881, -9.787], [7.763, 6.333, -9.826], [6.165, 3.561, -9.82], [9.365, 3.56, -9.824], [1.525, 0.88, -9.416], [4.692, 0.878, -9.42], [3.107, 3.618, -9.416], [4.645, 6.284, -7.857], [10.884, 6.284, -7.856], [7.765, 0.881, -7.856], [7.764, 6.278, -7.853], [9.318, 3.586, -7.851], [6.21, 3.586, -7.85], [1.529, 0.883, -7.593], [4.684, 0.882, -7.597], [3.106, 3.613, -7.593], [6.212, 5.38, -7.247], [9.316, 5.38, -7.248], [7.764, 2.691, -7.246], [10.909, 8.047, -7.149], [12.424, 5.424, -7.15], [13.938, 8.047, -7.149], [7.765, 8.035, -7.114], [10.84, 2.707, -7.113], [4.689, 2.706, -7.113], [-0.024, -0.014, -5.269], [10.85, 2.702, -5.237], [12.424, 5.407, -5.269], [7.765, 8.046, -5.237], [4.679, 2.701, -5.237], [6.212, 5.38, -5.317], [10.894, 8.056, -5.269], [7.765, 2.69, -5.317], [9.317, 5.379, -5.318], [7.765, 0.909, -4.67], [9.301, 3.596, -4.679], [10.86, 6.27, -4.67], [1.545, 0.892, -4.677], [3.106, 3.596, -4.677], [4.669, 6.27, -4.67], [4.667, 0.892, -4.677], [6.229, 3.596, -4.679], [7.765, 6.257, -4.679], [7.765, 0.897, -2.781], [9.318, 3.586, -2.781], [10.871, 6.276, -2.781], [1.553, 0.897, -2.781], [3.106, 3.586, -2.781], [4.659, 6.276, -2.781], [4.659, 0.897, -2.781], [6.212, 3.586, -2.781], [7.765, 6.276, -2.781], [0.0, 0.0, -2.193], [10.871, 2.69, -2.193], [12.424, 5.38, -2.193], [7.765, 8.069, -2.193], [4.659, 2.69, -2.193], [6.212, 5.38, -2.193], [10.871, 8.069, -2.193], [7.765, 2.69, -2.193], [9.318, 5.38, -2.193], [0.0, 0.0, -0.294], [10.871, 2.69, -0.294], [12.424, 5.38, -0.294], [7.765, 8.069, -0.294], [4.659, 2.69, -0.294], [6.212, 5.38, -0.294], [10.871, 8.069, -0.294], [7.765, 2.69, -0.294], [9.318, 5.38, -0.294], [7.765, 0.897, 0.294], [9.318, 3.586, 0.294], [10.871, 6.276, 0.294], [1.553, 0.897, 0.294], [3.106, 3.586, 0.294], [4.659, 6.276, 0.294], [4.659, 0.897, 0.294], [6.212, 3.586, 0.294], [7.765, 6.276, 0.294], [7.765, 0.897, 2.193], [9.318, 3.586, 2.193], [10.871, 6.276, 2.193], [1.553, 0.897, 2.193], [3.106, 3.586, 2.193], [4.659, 6.276, 2.193], [4.659, 0.897, 2.193], [6.212, 3.586, 2.193], [7.765, 6.276, 2.193], [0.0, 0.0, 2.781], [10.871, 2.69, 2.781], [12.424, 5.38, 2.781], [7.765, 8.069, 2.781], [4.659, 2.69, 2.781], [6.212, 5.38, 2.781], [10.871, 8.069, 2.781], [7.765, 2.69, 2.781], [9.318, 5.38, 2.781], [0.002, -0.002, 4.676], [10.873, 2.688, 4.677], [12.427, 5.38, 4.676], [7.767, 8.069, 4.675], [4.661, 2.689, 4.675], [6.216, 5.377, 4.674], [10.872, 8.069, 4.676], [7.766, 2.689, 4.676], [9.319, 5.38, 4.676], [7.766, 0.895, 5.276], [9.319, 3.586, 5.273], [10.873, 6.276, 5.276], [1.556, 0.894, 5.274], [3.11, 3.586, 5.274], [4.666, 6.273, 5.273], [4.66, 0.897, 5.279], [6.213, 3.586, 5.278], [7.766, 6.276, 5.278], [9.317, 3.588, 7.165], [3.114, 3.585, 7.168], [10.876, 6.28, 7.172], [1.558, 0.892, 7.169], [4.67, 6.27, 7.166], [7.765, 0.89, 7.172], [7.767, 6.274, 7.173], [4.658, 0.897, 7.175], [6.215, 3.586, 7.174], [10.872, 2.69, 7.746], [4.664, 8.062, 7.756], [12.433, 5.38, 7.756], [7.767, 2.685, 7.762], [9.323, 5.381, 7.762], [7.768, 8.064, 7.778], [4.665, 2.69, 7.779], [6.207, 0.003, 7.772], [6.22, 5.375, 7.785], [10.861, 2.698, 9.623], [9.336, 5.398, 9.648], [7.758, 2.664, 9.648], [4.675, 8.05, 9.641], [3.131, 5.377, 9.642], [7.761, 8.047, 9.675], [4.677, 2.705, 9.676], [6.189, 0.013, 9.668], [6.216, 5.376, 9.689], [1.547, 0.904, 10.285], [3.098, 3.59, 10.287], [10.889, 6.279, 10.289], [7.772, 0.879, 10.287], [9.317, 3.587, 10.285], [4.67, 6.27, 10.317], [7.782, 6.266, 10.341], [4.644, 0.905, 10.346], [6.23, 3.575, 10.34], [3.07, 1.816, 11.931], [7.876, 4.419, 11.964], [12.376, 7.208, 11.99], [9.358, 1.719, 12.026], [10.952, 4.495, 12.034], [9.198, 7.152, 12.281], [6.172, 1.907, 12.276], [4.696, 4.55, 12.26], [6.17, 7.104, 12.256], [8.258, 2.801, 13.894], [9.465, 4.917, 13.913], [10.873, 6.643, 13.93], [10.749, 2.758, 13.839], [7.458, 0.725, 13.93], [4.055, 2.807, 13.918], [2.689, 0.47, 13.915], [4.257, 6.502, 14.035], [6.887, 4.982, 14.782], [5.009, 0.681, 14.976], [11.978, 4.715, 15.059], [9.665, 0.703, 15.049], [9.526, 3.458, 15.83], [11.979, 7.423, 15.863], [4.872, 3.483, 15.885], [7.18, 7.484, 15.881], [4.875, 6.137, 16.745], [2.608, 2.065, 16.572], [9.517, 6.054, 16.546], [7.273, 2.161, 16.547], [7.211, 4.786, 17.47], [4.904, 0.736, 17.458], [11.899, 4.766, 17.604], [9.569, 0.734, 17.604], [11.875, 7.477, 18.384], [9.576, 3.418, 18.418], [7.228, 7.447, 18.401], [4.916, 3.436, 18.406], [4.896, 6.12, 19.289], [2.544, 2.092, 19.154], [9.562, 6.078, 19.141], [7.27, 2.094, 19.136]]}}, {"contact_face": "(111)", "contact_strains_percent": [6.9, 6.9], "area_angstrom2": 58.5, "formula": "Al62Co21N63Sc25", "electron_barrier_eV": 1.49, "hole_barrier_eV": 4.12, "interface_energy_J_per_m2": 1.7, "rough_electron_barrier_at_the_opposite_face_eV": 2.88, "k_mesh": [4, 4, 1], "largest_force_eV_per_angstrom": 0.118, "relaxation_settled": true, "thickest_mixed_layer_angstrom": 0.0, "contact_atoms": 46, "contact_atoms_over_3.6_angstrom_from_the_semiconductors": 31, "structure_from_the_learned_potential": {"lattice_angstrom": [[6.212, 5.38, 0.0], [-7.765, 2.69, 0.0], [-2.379, 1.188, 35.453]], "species": ["Co", "Co", "Co", "Sc", "Sc", "Sc", "Co", "Co", "Co", "Sc", "Sc", "Sc", "Al", "Al", "Al", "Al", "Al", "Al", "N", "N", "N", "N", "N", "N", "N", "Al", "Al", "Al", "Al", "Al", "Al", "Al", "N", "N", "N", "N", "N", "N", "N", "Al", "Al", "Al", "Al", "Al", "Al", "Al", "N", "N", "N", "N", "N", "N", "N", "Al", "Al", "Al", "Al", "Al", "Al", "Al", "N", "N", "N", "N", "N", "N", "N", "Al", "Al", "Al", "Al", "Al", "Al", "Al", "N", "N", "N", "N", "N", "N", "N", "Al", "Al", "Al", "Al", "Al", "Al", "Al", "N", "N", "N", "N", "N", "N", "N", "Al", "Al", "Al", "Al", "Al", "Al", "Al", "N", "N", "N", "N", "N", "N", "N", "Al", "Al", "Al", "Al", "Al", "Al", "Al", "N", "N", "N", "N", "N", "N", "N", "Al", "Al", "Al", "Al", "Al", "Al", "Al", "N", "N", "N", "N", "N", "N", "N", "Sc", "Sc", "Sc", "Sc", "Sc", "Co", "Sc", "Sc", "Co", "Co", "Co", "Co", "Co", "Sc", "Sc", "Sc", "Co", "Co", "Co", "Sc", "Sc", "Sc", "Co", "Co", "Co", "Sc", "Sc", "Sc", "Co", "Co", "Co", "Sc", "Sc", "Sc"], "cartesian_positions_angstrom": [[1.65, 1.591, -14.517], [-1.386, 4.995, -14.507], [3.373, 5.938, -14.212], [1.154, 6.646, -13.392], [-1.094, 2.511, -13.447], [3.43, 3.365, -13.41], [5.282, 5.353, -12.732], [0.838, 3.981, -12.548], [-3.462, 3.557, -12.531], [-1.546, 5.704, -12.355], [-6.257, 3.836, -12.3], [3.125, 5.39, -10.732], [6.123, 5.333, -10.337], [-4.564, 2.692, -10.288], [-1.554, 2.749, -10.232], [-3.224, 5.259, -10.195], [1.516, 2.865, -10.192], [0.127, 5.312, -10.181], [-6.222, 3.628, -9.89], [-1.557, 6.172, -9.822], [-1.528, 0.957, -9.688], [1.555, 6.33, -9.646], [3.12, 3.584, -9.622], [-3.094, 3.549, -9.536], [-0.04, 3.59, -9.525], [-6.214, 3.59, -7.828], [-1.546, 6.254, -7.8], [-1.571, 0.901, -7.785], [1.573, 6.286, -7.751], [3.114, 3.61, -7.73], [-3.105, 3.575, -7.661], [-0.016, 3.577, -7.653], [-1.547, 8.059, -7.258], [1.564, 2.672, -7.186], [-4.689, 2.699, -7.178], [0.004, 5.394, -7.177], [-3.091, 5.392, -7.174], [3.108, 5.39, -7.155], [-1.559, 2.667, -7.122], [-4.674, 2.693, -5.265], [-3.099, 5.388, -5.26], [-1.554, 2.676, -5.235], [0.002, 5.39, -5.262], [0.002, -0.004, -5.3], [1.56, 2.679, -5.266], [3.109, 5.383, -5.258], [-6.224, 3.582, -4.689], [3.105, 3.585, -4.688], [-3.113, 3.588, -4.69], [-1.55, 6.282, -4.69], [-1.543, 0.883, -4.682], [0.006, 3.589, -4.694], [1.555, 6.281, -4.684], [-6.212, 3.586, -2.781], [3.106, 3.586, -2.781], [-3.106, 3.586, -2.781], [-1.553, 6.276, -2.781], [-1.553, 0.897, -2.781], [0.0, 3.586, -2.781], [1.553, 6.276, -2.781], [-4.659, 2.69, -2.193], [-3.106, 5.38, -2.193], [-1.553, 2.69, -2.193], [0.0, 5.38, -2.193], [0.0, 0.0, -2.193], [1.553, 2.69, -2.193], [3.106, 5.38, -2.193], [-4.659, 2.69, -0.294], [-3.106, 5.38, -0.294], [-1.553, 2.69, -0.294], [0.0, 5.38, -0.294], [0.0, 0.0, -0.294], [1.553, 2.69, -0.294], [3.106, 5.38, -0.294], [-6.212, 3.586, 0.294], [3.106, 3.586, 0.294], [-3.106, 3.586, 0.294], [-1.553, 6.276, 0.294], [-1.553, 0.897, 0.294], [0.0, 3.586, 0.294], [1.553, 6.276, 0.294], [-6.212, 3.586, 2.193], [3.106, 3.586, 2.193], [-3.106, 3.586, 2.193], [-1.553, 6.276, 2.193], [-1.553, 0.897, 2.193], [0.0, 3.586, 2.193], [1.553, 6.276, 2.193], [-4.659, 2.69, 2.781], [-3.106, 5.38, 2.781], [-1.553, 2.69, 2.781], [0.0, 5.38, 2.781], [0.0, 0.0, 2.781], [1.553, 2.69, 2.781], [3.106, 5.38, 2.781], [-4.654, 2.691, 4.664], [-3.106, 5.379, 4.664], [-1.553, 2.692, 4.662], [-0.001, 5.382, 4.665], [0.0, 0.001, 4.665], [1.553, 2.688, 4.664], [3.11, 5.377, 4.665], [-6.21, 3.583, 5.286], [3.105, 3.582, 5.29], [-3.102, 3.589, 5.296], [-1.558, 6.277, 5.289], [-1.552, 0.902, 5.29], [-0.002, 3.586, 5.283], [1.557, 6.276, 5.278], [1.568, 6.275, 7.144], [-0.008, 3.588, 7.152], [-6.212, 3.578, 7.156], [3.099, 3.575, 7.162], [-1.564, 6.28, 7.162], [-1.551, 0.907, 7.164], [-3.097, 3.594, 7.172], [0.007, 5.39, 7.76], [3.115, 5.368, 7.782], [-4.646, 2.687, 7.785], [1.532, 2.68, 7.787], [6.209, 5.382, 7.795], [-3.114, 5.382, 7.826], [-1.551, 2.701, 7.832], [0.013, 5.431, 9.601], [-4.636, 2.672, 9.637], [3.157, 5.345, 9.64], [1.481, 2.645, 9.642], [-0.036, 0.022, 9.661], [-3.137, 5.428, 9.702], [-1.515, 2.701, 9.713], [-1.573, 0.911, 10.319], [1.609, 6.26, 10.338], [-6.179, 3.552, 10.338], [-1.53, 6.27, 10.335], [3.015, 3.541, 10.357], [0.004, 3.673, 10.386], [-3.108, 3.604, 10.446], [1.561, 4.527, 11.844], [-1.564, 4.581, 12.036], [-4.836, 4.429, 12.069], [-0.421, 7.415, 12.054], [-3.223, 1.813, 12.101], [-1.184, 0.532, 12.234], [-0.319, 2.3, 13.661], [4.345, 3.911, 13.679], [0.602, 5.901, 13.738], [-4.79, 2.659, 13.827], [-2.807, 3.708, 14.0], [1.777, 4.105, 14.249], [-1.147, 7.869, 14.354], [2.127, 1.812, 15.316], [3.385, 6.326, 15.135], [-1.164, 5.23, 15.28], [0.79, 7.146, 15.978], [4.032, 3.641, 16.054], [-0.655, 2.606, 16.044], [1.424, 4.503, 16.878], [-3.243, 3.497, 16.901], [6.053, 5.365, 16.837], [1.925, 1.752, 17.782], [3.442, 6.267, 17.677], [-1.19, 5.356, 17.746], [0.882, 7.164, 18.632], [3.963, 3.542, 18.518], [-0.671, 2.665, 18.517], [1.373, 4.476, 19.442], [-3.266, 3.55, 19.404], [6.071, 5.357, 19.481], [1.842, 1.866, 20.317], [3.564, 6.188, 20.375], [-1.275, 5.347, 20.235]]}, "structure_relaxed_in_r2scan": {"lattice_angstrom": [[6.212, 5.38, 0.0], [-7.765, 2.69, 0.0], [-2.36, 1.169, 35.424]], "species": ["Co", "Co", "Co", "Sc", "Sc", "Sc", "Co", "Co", "Co", "Sc", "Sc", "Sc", "Al", "Al", "Al", "Al", "Al", "Al", "N", "N", "N", "N", "N", "N", "N", "Al", "Al", "Al", "Al", "Al", "Al", "Al", "N", "N", "N", "N", "N", "N", "N", "Al", "Al", "Al", "Al", "Al", "Al", "Al", "N", "N", "N", "N", "N", "N", "N", "Al", "Al", "Al", "Al", "Al", "Al", "Al", "N", "N", "N", "N", "N", "N", "N", "Al", "Al", "Al", "Al", "Al", "Al", "Al", "N", "N", "N", "N", "N", "N", "N", "Al", "Al", "Al", "Al", "Al", "Al", "Al", "N", "N", "N", "N", "N", "N", "N", "Al", "Al", "Al", "Al", "Al", "Al", "Al", "N", "N", "N", "N", "N", "N", "N", "Al", "Al", "Al", "Al", "Al", "Al", "Al", "N", "N", "N", "N", "N", "N", "N", "Al", "Al", "Al", "Al", "Al", "Al", "Al", "N", "N", "N", "N", "N", "N", "N", "Sc", "Sc", "Sc", "Sc", "Sc", "Co", "Sc", "Sc", "Co", "Co", "Co", "Co", "Co", "Sc", "Sc", "Sc", "Co", "Co", "Co", "Sc", "Sc", "Sc", "Co", "Co", "Co", "Sc", "Sc", "Sc", "Co", "Co", "Co", "Sc", "Sc", "Sc"], "cartesian_positions_angstrom": [[1.569, 1.633, -14.521], [-1.432, 4.982, -14.505], [3.397, 5.93, -14.224], [1.21, 6.604, -13.356], [-1.11, 2.517, -13.447], [3.387, 3.373, -13.368], [5.255, 5.385, -12.713], [0.809, 3.98, -12.536], [-3.443, 3.538, -12.5], [-1.562, 5.732, -12.388], [-6.253, 3.807, -12.334], [3.137, 5.388, -10.689], [6.125, 5.338, -10.353], [-4.57, 2.692, -10.302], [-1.55, 2.753, -10.278], [-3.226, 5.252, -10.236], [1.514, 2.863, -10.248], [0.118, 5.314, -10.238], [-6.223, 3.623, -9.866], [-1.562, 6.188, -9.8], [-1.519, 0.957, -9.669], [1.543, 6.326, -9.643], [3.114, 3.572, -9.615], [-3.095, 3.544, -9.536], [-0.033, 3.596, -9.539], [-6.213, 3.595, -7.854], [-1.548, 6.25, -7.826], [-1.564, 0.905, -7.792], [1.568, 6.286, -7.767], [3.114, 3.604, -7.747], [-3.103, 3.576, -7.686], [-0.015, 3.58, -7.687], [-1.544, 8.056, -7.242], [1.56, 2.675, -7.176], [-4.688, 2.701, -7.17], [0.003, 5.392, -7.168], [-3.092, 5.39, -7.162], [3.109, 5.389, -7.153], [-1.557, 2.673, -7.116], [-4.675, 2.693, -5.274], [-3.098, 5.389, -5.268], [-1.554, 2.679, -5.244], [0.0, 5.39, -5.272], [0.004, -0.004, -5.31], [1.558, 2.679, -5.276], [3.108, 5.383, -5.267], [-6.222, 3.584, -4.677], [3.105, 3.585, -4.677], [-3.112, 3.588, -4.677], [-1.549, 6.283, -4.677], [-1.544, 0.885, -4.673], [0.005, 3.59, -4.68], [1.554, 6.281, -4.674], [-6.212, 3.586, -2.781], [3.106, 3.586, -2.781], [-3.106, 3.586, -2.781], [-1.553, 6.276, -2.781], [-1.553, 0.897, -2.781], [0.0, 3.586, -2.781], [1.553, 6.276, -2.781], [-4.659, 2.69, -2.193], [-3.106, 5.38, -2.193], [-1.553, 2.69, -2.193], [0.0, 5.38, -2.193], [0.0, 0.0, -2.193], [1.553, 2.69, -2.193], [3.106, 5.38, -2.193], [-4.659, 2.69, -0.294], [-3.106, 5.38, -0.294], [-1.553, 2.69, -0.294], [0.0, 5.38, -0.294], [0.0, 0.0, -0.294], [1.553, 2.69, -0.294], [3.106, 5.38, -0.294], [-6.212, 3.586, 0.294], [3.106, 3.586, 0.294], [-3.106, 3.586, 0.294], [-1.553, 6.276, 0.294], [-1.553, 0.897, 0.294], [0.0, 3.586, 0.294], [1.553, 6.276, 0.294], [-6.212, 3.586, 2.193], [3.106, 3.586, 2.193], [-3.106, 3.586, 2.193], [-1.553, 6.276, 2.193], [-1.553, 0.897, 2.193], [0.0, 3.586, 2.193], [1.553, 6.276, 2.193], [-4.659, 2.69, 2.781], [-3.106, 5.38, 2.781], [-1.553, 2.69, 2.781], [0.0, 5.38, 2.781], [0.0, 0.0, 2.781], [1.553, 2.69, 2.781], [3.106, 5.38, 2.781], [-4.653, 2.691, 4.675], [-3.106, 5.38, 4.676], [-1.553, 2.692, 4.673], [-0.001, 5.382, 4.678], [-0.001, 0.0, 4.678], [1.553, 2.688, 4.677], [3.111, 5.378, 4.678], [-6.208, 3.582, 5.274], [3.106, 3.583, 5.28], [-3.101, 3.59, 5.286], [-1.557, 6.277, 5.282], [-1.551, 0.903, 5.281], [-0.002, 3.586, 5.273], [1.559, 6.278, 5.269], [1.572, 6.275, 7.159], [-0.006, 3.59, 7.166], [-6.207, 3.576, 7.168], [3.103, 3.574, 7.179], [-1.562, 6.28, 7.181], [-1.55, 0.908, 7.18], [-3.094, 3.595, 7.186], [0.012, 5.391, 7.734], [3.116, 5.367, 7.756], [-4.642, 2.687, 7.765], [1.534, 2.679, 7.75], [6.213, 5.385, 7.762], [-3.111, 5.38, 7.802], [-1.549, 2.702, 7.801], [0.01, 5.422, 9.61], [-4.631, 2.677, 9.652], [3.146, 5.339, 9.649], [1.49, 2.648, 9.637], [-0.029, 0.024, 9.658], [-3.13, 5.423, 9.72], [-1.52, 2.709, 9.722], [-1.571, 0.909, 10.261], [1.606, 6.261, 10.283], [-6.179, 3.556, 10.282], [-1.523, 6.278, 10.269], [3.016, 3.541, 10.296], [0.013, 3.665, 10.318], [-3.1, 3.6, 10.397], [1.536, 4.522, 11.86], [-1.598, 4.563, 12.11], [-4.838, 4.428, 12.09], [-0.426, 7.398, 12.041], [-3.244, 1.802, 12.135], [-1.222, 0.516, 12.179], [-0.362, 2.247, 13.689], [4.29, 3.93, 13.71], [0.622, 5.923, 13.737], [-4.826, 2.712, 13.818], [-2.779, 3.669, 14.046], [1.703, 4.076, 14.274], [-1.198, 7.839, 14.333], [2.102, 1.796, 15.322], [3.318, 6.342, 15.166], [-1.162, 5.243, 15.263], [0.787, 7.156, 15.994], [4.014, 3.596, 16.068], [-0.616, 2.647, 16.056], [1.406, 4.498, 16.896], [-3.249, 3.521, 16.891], [6.041, 5.365, 16.836], [1.885, 1.763, 17.781], [3.433, 6.257, 17.691], [-1.208, 5.366, 17.73], [0.876, 7.171, 18.615], [3.952, 3.545, 18.515], [-0.7, 2.659, 18.511], [1.371, 4.464, 19.456], [-3.279, 3.545, 19.405], [6.052, 5.354, 19.472], [1.812, 1.865, 20.31], [3.544, 6.163, 20.356], [-1.284, 5.352, 20.206]]}}], "notes_on_the_results": {"notes": ["the search could add or remove atoms at the chemical potentials given, as if from a reservoir, and the interface energy includes what that gained; had the two crystals been their only source, with pure elements left over, the same cells would give 2.18 J/m², or less if those elements reacted in turn"]}, "run_times": ["structure search with the learned potential PET-MAD, 2 runs (171 to 216 atoms): 869 to 1,043 s each on 16 vCPUs (AMD EPYC).", "r²SCAN relaxation in our DFT code, 2 runs (171 to 216 atoms): 156 to 322 s each on 16 vCPUs (AMD EPYC).", "r²SCAN single point in our DFT code (216 atoms): 2,283 s on 16 vCPUs (AMD EPYC).", "r²SCAN single point in our DFT code (171 atoms): 127 s on 16 vCPUs (AMD EPYC)."]}